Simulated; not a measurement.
{"formula": "Y2Rh2Si3", "space_group": "Cmcm", "property": "plasma frequency and Fermi velocity", "method": {"name": "r²SCAN", "program": "The DFT code and BoltzTraP2 26.3.1", "known_error": "In our tests on 28 metals, its plasma frequencies missed the measured ones by 13% in the median and were mostly too high, most of all in the magnets Fe and FeSn, at 1.7 and 2.6 times the measured."}, "notes": ["BoltzTraP2 interpolated the bands from 1065 irreducible k-points. The sums over the Fermi surface are at 300 K, without spin–orbit coupling. The plasma frequency is Drude's, unscreened. All electrons are taken to have one mean free path λ, which isn't calculated. Correlations that make electrons heavier are left out."], "values": {"plasma_frequency_eV": 2.94, "rms_fermi_velocity_1e5_m_per_s": 3.34, "resistivity_times_mean_free_path_1e-16_ohm_m2": 21.4, "lowest_plasma_frequency_eV": 2.2, "highest_plasma_frequency_eV": 3.63, "resistivity_times_mean_free_path_along_best_axis_1e-16_ohm_m2": 14.7, "resistivity_times_mean_free_path_along_worst_axis_1e-16_ohm_m2": 34.9}, "structure": {"cell": {"a": 4.072, "b": 17.447, "c": 6.906}, "sites": [["Y", "4c", 0, 0.0566, 0.25], ["Y", "4c", 0, 0.8426, 0.25], ["Rh", "8f", 0, 0.3087, 0.5492], ["Si", "4c", 0, 0.2242, 0.25], ["Si", "8f", 0, 0.4386, 0.072]], "relaxed_in": "r²SCAN", "starting_structure": "a calculated one from the Alexandria database"}, "ground_state": {"method": "r²SCAN", "program": "dft", "energy_above_hull_meV_per_atom": 96, "magnetic_order": "none"}, "notes_on_the_results": {"notes": ["The plasma frequency is 3.63 eV along a, 2.82 along c and 2.20 along b, with a root mean square of 2.94. On their own k-mesh, these sums have 0.52 states per eV and atom at the Fermi level.", "The resistivity times λ is 14.7 × 10⁻¹⁶ Ω m² along a, 23.0 along c and 34.9 along b, with a harmonic mean of 21.4."]}, "run_times": {"this_property": ["r²SCAN single point with band energies, 7 runs (14 atoms, 200 k-points): from 13 s (bands at 320 k-points) to 37 s (bands at 1,065 k-points) on 16 vCPUs, summing to 3.2 min.", "BoltzTraP2, band interpolation and Boltzmann transport, 4 runs (14 atoms, 6 bands): from 3 s (80 irreducible k-points) to 9 s (1,065 irreducible k-points) on 4 vCPUs (AMD EPYC), summing to 20 s.", "Together these used 53 vCPU-minutes."]}}